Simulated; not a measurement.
{"property": "binding energies and charge levels of a defect pair", "host": "silicon", "formula": "Si", "space_group": "Fd-3m", "defect": "As on a site of Si next to an interstitial F", "symbol": "As_Si–F_i", "method": "The defects' values and the gaps are calculated by DFT, and not measured. The main ones are the hybrid HSE06's, with r²SCAN's beside them where those were obtained. The program is the DFT code, a plane-wave PAW code, at 420 eV, with one mean-value k-point in each supercell. In every functional the cell is held at r²SCAN's lattice, and the host's sites and the distances between them are r²SCAN's. At each charge r²SCAN relaxed many starts in the small cell (sites, bonds made or broken, spins and random moves), and the best of those in the main cell. HSE06 then relaxed the best few at the charges that might be stable, with further starts where a carrier might settle on one atom. In the main cell the lowest states' energies add r²SCAN's change from that k-point to a 2×2×2 mesh. Charged cells have Kumagai and Oba's correction (Phys. Rev. B 89, 195205), by our own code, with the static permittivity. Band edges are the perfect crystal's in the same functional, a hybrid's from a coarse mesh plus r²SCAN's change to a fine one, and they aren't shifted to the measured gap. As a check of the size, r²SCAN's lowest structures were relaxed again in the large cell. There is no spin–orbit coupling, dispersion term or vibrational energy. Each run's spin is collinear and fixed. Open shells with no net spin were tried only on dangling bonds in a covalent crystal, or where some moments had turned over by themselves. Holes on separate anions were mostly tried only with parallel spins, so their net spin is undecided.", "known_error": "Against 60 measured levels of pairs, most of them in Si and none a deep one in an oxide, this method's HSE06 missed by 0.09 eV on average and by at most 0.42, so close levels or spins may be in the wrong order, and 14 of the 60 came out metastable or at or beyond a band's edge. Against 18 measured binding energies HSE06 missed by 0.21 eV on average and by at most 0.74, nearly always binding too strongly. Other functionals' values weren't checked against measurements. Levels in wide-gap oxides and nitrides are probably less sure, since they move with the share of exact exchange. The large cell moved about 95% of r²SCAN's levels and bindings by 0.09 eV or less, though it tends to move a layered host's further. Searching 61 defects again, with three times the random moves, found a lower state in HSE06 for 5 of them, by 0.2 to 0.5 eV, and at 7 of 183 stable charges.", "definitions": "The two parts are nearest neighbours of their kinds of site, and an interstitial lies beside its partner or on an atom beside it. A binding energy is the separate parts' energy less the pair's, so it's positive where they attract. At a fixed charge the parts share it in the cheapest way that their counted states allow, which may leave a hole (h⁺) or an electron (e⁻) to the crystal. At a given Fermi level each has its own stable charge, and electrons come and go at that level. A neutral defect is the lowest of its neutral state and its charged ones with their carriers given to the crystal, at the band's edge or self-trapped. Each charge has the lowest sites, shape and spin that were found for it, so a level may join states on unlike sites. Levels are thermodynamic. Stable charges, structures and unlabelled values are HSE06's. A level at or just beyond an edge is of a localised state, and may lie inside the real gap, above all where HSE06's is too narrow. Another functional's values are for the same charges, from its own valence band, and may lie outside its own gap. They're left out where no such state was obtained in it, or its lowest isn't counted. A state isn't counted if a carrier has over 30% of its weight spread on the far half of the atoms, so shallow, hydrogen-like levels are missing, and such a donor or acceptor shows as charged across the gap. Nor is one in which the host breaks down at an extreme charge, by joining its anions with more holes than the parts bring or by further atoms leaving their sites, though most that have a milder charge's shape do count, as do most pairs with v_O at +2. Such states weren't searched in full. A state's energy is its cell's less the perfect cell's, with its electrons exchanged at the valence band's top and no reservoir for its atoms. Its nearest atoms are in Å from its middle. An atom's moment is the spin in its share of the cell, which can be a neighbour's dangling bond's. A small v is a vacancy.", "notes_with_values_in_HSE06_unless_they_name_another_method": [], "band_gap_eV": {"HSE06": 1.14, "r2SCAN": 0.77}, "binding_energies": {"at_fixed_charge": [{"reaction": "As_Si(+1) + F_i(+1) → As_Si–F_i(+2)", "binding_eV": {"HSE06": -0.33, "r2SCAN": -0.31, "r2SCAN_in_the_large_cell": -0.31}}, {"reaction": "As_Si(+1) + F_i(-1) → As_Si–F_i(0)", "binding_eV": {"HSE06": 0.76, "r2SCAN": 0.76, "r2SCAN_in_the_large_cell": 0.76}}], "by_fermi_level_in_HSE06": [{"fermi_level": "the valence band's top", "reaction": "As_Si(+1) + F_i(+1) → As_Si–F_i(+2)", "binding_eV": {"HSE06": -0.33}}, {"fermi_level": "mid-gap", "reaction": "As_Si(+1) + F_i(+1) + 2 e⁻ → As_Si–F_i(0)", "binding_eV": {"HSE06": 0.3}}, {"fermi_level": "the conduction band's bottom", "reaction": "As_Si(+1) + F_i(-1) → As_Si–F_i(0)", "binding_eV": {"HSE06": 0.76}}], "between_neutral_defects_in_HSE06": {"binding_eV": {"HSE06": 1.44}, "with_their_carriers_in_the_crystal": ["As_Si(+1)", "F_i(+1)"]}}, "stable_charges_in_HSE06": [2, 0], "charge_transition_levels": [{"transition": "(+2/0)", "above_valence_band_eV": {"HSE06": 0.26, "r2SCAN": 0.01, "r2SCAN_in_the_large_cell": 0.03}, "below_conduction_band_in_HSE06_eV": 0.89}], "levels_of_metastable_charges_between": [{"transition": "(+2/+1)", "above_valence_band_eV": {"HSE06": 0.71, "r2SCAN": 0.41}, "below_conduction_band_in_HSE06_eV": 0.43}], "parts_alone": {"As_Si": {"stable_charges_in_HSE06": [1], "charge_transition_levels": []}, "F_i": {"stable_charges_in_HSE06": [1, -1], "charge_transition_levels": [{"transition": "(+1/-1)", "above_valence_band_eV": {"HSE06": 0.8, "r2SCAN": 0.55, "r2SCAN_in_the_large_cell": 0.56}, "below_conduction_band_in_HSE06_eV": 0.34}]}}, "states": [{"method": "HSE06, with r²SCAN's change to the finer mesh in its energy", "charge": 2, "stable_for_fermi_levels_eV": [0.0, 0.26], "net_spin_μB": 0, "structure": "One F lies between the sites, with 2 Si at 1.72 to 1.78 Å. One As lies on a 4-fold site of Si, with 4 Si at 2.38 to 2.44 Å and 1 F at 2.97 Å. Those two atoms are 2.97 Å apart. Of the host's other atoms, these have drawn apart: Si–Si from 2.36 to 3.48 Å.", "energy_eV": {"HSE06": -5028.682}, "of_which_Kumagai_Oba_correction_eV": 0.507, "nearest_atoms": ["F 1.03 -1.04 0.25", "As -1.03 1.04 -0.25", "Si 0.15 -0.15 1.44", "Si 2.14 -2.13 -0.61", "Si -2.40 2.40 1.16", "Si -2.31 -0.48 -1.66", "Si 0.49 2.32 -1.66", "Si 0.46 -3.29 -1.74", "Si 3.29 -0.46 -1.74", "Si -1.03 -1.82 2.55", "Si 1.83 1.03 2.54", "Si 3.25 -3.25 1.10"]}, {"method": "HSE06, with r²SCAN's change to the finer mesh in its energy", "charge": 1, "stable_for_fermi_levels_eV": null, "net_spin_μB": 1, "structure": "One F lies between the sites, with 2 Si at 1.72 to 1.87 Å. One As lies on a 4-fold site of Si, with 4 Si at 2.38 to 2.42 Å and 1 F at 2.91 Å. Those two atoms are 2.91 Å apart. Of the host's other atoms, these have drawn apart: Si–Si from 2.36 to 3.56 Å. Its largest moments, in μB, are 0.28 on Si.", "energy_eV": {"HSE06": -5027.973}, "of_which_Kumagai_Oba_correction_eV": 0.154}, {"method": "HSE06, with r²SCAN's change to the finer mesh in its energy", "charge": 0, "stable_for_fermi_levels_eV": [0.26, 1.14], "net_spin_μB": 0, "structure": "One F lies between the sites, with 1 Si at 1.77 Å. One As lies on a 4-fold site of Si, with 4 Si at 2.41 to 2.64 Å. Those two atoms are 4.41 Å apart.", "energy_eV": {"HSE06": -5028.165}, "of_which_Kumagai_Oba_correction_eV": 0, "nearest_atoms": ["F -1.27 -1.27 1.27", "As 1.27 1.27 -1.27", "Si -0.25 -0.25 0.25", "Si -0.03 2.71 -2.71", "Si 2.71 2.71 0.03", "Si 2.71 -0.03 -2.71", "Si 0.01 -2.77 2.77", "Si -2.77 -2.77 -0.01", "Si -2.77 0.01 2.77", "Si 1.44 -1.42 1.42", "Si -1.42 1.44 1.42", "Si -1.42 -1.42 -1.44", "Si -1.38 -4.12 1.38", "Si -1.38 -1.38 4.12", "Si -4.12 -1.38 1.38"], "next_state_found": {"method": "HSE06, with r²SCAN's change to the finer mesh in its energy", "higher_by_eV": {"HSE06": 0.21}, "net_spin_μB": 0, "structure": "One F lies between the sites, with 1 Si at 1.82 Å. One As lies on a 4-fold site of Si, with 4 Si at 2.39 to 2.47 Å and 1 F at 2.62 Å. Those two atoms are 2.62 Å apart."}}], "search": {"charges_tried": [-2, -1, 0, 1, 2, 3, 4], "r2SCAN_relaxations_in_the_small_cell": 391, "r2SCAN_relaxations_in_the_main_cell": 26, "HSE06_relaxations": 8}, "host_crystal": {"lattice": "relaxed in r²SCAN", "primitive_cell_Å": ["0.0000 2.7221 -2.7221", "-2.7221 -2.7221 0.0000", "0.0000 2.7221 2.7221"], "atoms_Å": ["Si -2.0415 0.6805 -2.0416", "Si -0.6805 2.0416 2.0416"], "static_permittivity_in_r2SCAN_xx_yy_zz": [11.7, 11.7, 11.7], "supercells": {"small": {"atoms": 64, "nearest_image_Å": 10.9}, "main": {"atoms": 216, "nearest_image_Å": 16.3, "matrix": [[-3, -6, -3], [-3, 0, 3], [-3, 0, -3]], "k_point": [0.23, -0.23, -0.25]}, "large": {"atoms": 512, "nearest_image_Å": 21.8}}}, "run_times": ["search of many r²SCAN relaxations, four at a time, in the small cell, 11 runs (64 to 65 atoms): 384 to 1,466 s each on 16 vCPUs (AMD EPYC).", "r²SCAN relaxation, in the main cell, 27 runs: 70 to 364 s each on 8 vCPUs (AMD EPYC).", "HSE06 band edges, in the primitive cell (2 atoms): 7 s on 32 vCPUs (AMD EPYC).", "r²SCAN band edges, in the primitive cell, 2 runs (2 atoms): 6 to 14 s each on 32 vCPUs (AMD EPYC).", "HSE06 relaxation, in the main cell, 9 runs: 7 to 21 s each on one H100.", "r²SCAN single point, in the main cell on 2×2×2 k-points, 12 runs: 87 to 457 s each on 16 vCPUs (AMD EPYC).", "r²SCAN single point, in the main cell, 5 runs: 43 to 191 s each on 8 vCPUs (AMD EPYC).", "r²SCAN relaxation, in the large cell: 113 s on 32 vCPUs (AMD EPYC).", "r²SCAN relaxation, in the large cell, 2 runs: 9 to 10 s each on one H100."]}